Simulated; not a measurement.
{"formula": "Ta4NiIr", "space_group": "I422", "property": "optical response and colour of a metal", "method": {"name": "r²SCAN", "program": "dft", "known_error": "In our tests on 21 metals, its reflectance near 633 nm missed the measured one by 4 percentage points in the median, but by 19 to 28 in copper, TiN and AuAl₂, and in an earlier test by 38 in VN."}, "notes": ["The spectrum is that of independent particles, without local fields or spin–orbit coupling. The free electrons' damping isn't calculated, but taken as 0.1 eV. The transitions between bands are smeared by 0.1 eV, and their lifetimes, which would smooth peaks and dips, are left out.", "A reflectance is a flat surface's at normal incidence, and the colour is that of its mirror reflection in daylight. They and ε are means over polarisations. The film is free-standing and has that mean ε, and the sunlight is AM1.5G. The sphere is far smaller than the wavelength, and a value for a range is a mean over photon energy.", "The lowest plasmon is taken as the first energy at which ε₁ rises through zero with an ε₂ under 2, or under 5 if that zero is sharp. The strongest peak of energy loss can lie far higher. Over 8 eV ε₁ often grazes zero, so the plasmon can be many eV wide, and another zero could have counted. Its energy hasn't been tested against measurement."], "values": {"unscreened_plasma_energy_of_free_electrons_eV": 3.27, "least_unscreened_plasma_energy_over_polarisations_eV": 3.15, "polarisation_of_plasmon_and_onset": "along c", "lowest_plasmon_eV": 18.24, "interband_onset_eV": null, "reflectance_percent": {"450 nm": 57, "550 nm": 57, "633 nm": 58, "650 nm": 58}, "permittivity_at_633_nm": {"ε1": 1.5, "ε2": 27}, "interband_ε2": {"0.5 eV": 76, "0.75 eV": 52, "1 eV": 47, "1.25 eV": 42, "1.5 eV": 36, "2 eV": 26, "3 eV": 19, "5 eV": 14}, "colour_CIELAB": {"L*": 80, "a*": 1, "b*": 1, "C*": 1}, "sunlight_absorbed_by_an_opaque_piece_percent": 39, "daylight_through_a_10_nm_film_percent": 17, "width_of_hyperbolic_range_eV": 0.0, "absorption_of_a_small_sphere_in_water_um2_per_um3": {"400 to 700 nm": 11, "700 to 1350 nm": 3.8}, "mean_interband_ε2_from_800_to_2500_nm": 48}, "structure": {"cell": {"a": 6.264, "c": 5.019}, "sites": [["Ta", "8j", 0.3424, 0.8424, 0.25], ["Ni", "2a", 0, 0, 0], ["Ir", "2b", 0, 0, 0.5]], "relaxed_in": "r²SCAN", "starting_structure": "a guess, made by putting other elements into another crystal's structure, and relaxing or resizing it with learned potentials"}, "ground_state": {"method": "r²SCAN", "program": "dft", "energy_above_hull_meV_per_atom": 77, "magnetic_order": "none"}, "notes_on_the_results": {"notes": ["The free electrons' plasma energy is 3.27 eV (3.2 across c and 3.5 along c). The plasmon is given for light polarised along c, where the crystal conducts best. That polarisation's ε₁ first rises through zero at 0.72 eV, but with an ε₂ of 49 that is too damped to count as a plasmon. The lowest zero that is sharp, or has little loss, is the plasmon at 18.24 eV.", "For light polarised along c, the ε₂ of the transitions between bands is already over 1 at 0.3 eV, the lowest energy that is looked at, so no onset is given. A clear window, in which it stays under 1 just above the plasmon, is looked for only where the plasmon lies under 5 eV.", "The absorption of a small sphere of it in water has no strong, clear peak between 0.5 and 5 eV, but rises to 38 μm² per μm³ by 5 eV. The sphere's plasmon needs ε₁ near −3.5 and a small ε₂.", "From 4.23 eV to 4.90 eV, ε₁ is negative for one polarisation and positive for another, and that is the widest of several such stretches. But to count as hyperbolic it has to be larger in size than ε₂ in both, and no such range is 0.05 eV wide. Within that stretch it comes nearest at 4.80 eV, where ε is 0.89 + 13i across c and −0.97 + 12i along c."]}, "run_times": {"this_property": ["r²SCAN single point with independent-particle optics (6 atoms, 9×9×9 k-mesh, 105 bands, k·p interpolation between the k-points): 90 s on 4 vCPUs (AMD EPYC)."]}}